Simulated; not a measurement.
{"formula": "EuCu(SeO3)2", "space_group": "C2/c", "property": "relaxed structure and formation energy", "method": {"name": "r²SCAN", "program": "dft", "known_error": "On oxides and halides in our tests, it missed measured formation enthalpies by 0.07 eV per atom and volumes by 1% on average. Its competing phases and elements may have used any of our builds. Put on one zero, their energies agreed within 0.13 meV per atom in nine of ten, but about one magnetic run in fifty ended in another state."}, "notes": ["A learned potential took the relaxation's first steps, and DFT finished it. No distortion of lower symmetry was looked for, except any that an order of spins or orbitals brings, so the crystal may be unstable against one.", "The hull is built from a list of measured and predicted phases of these elements, in the same method. Most of those were relaxed by a learned potential and then loosely by DFT, which in a few left the potential's cell as it was.", "In our tests the cohesive energies of 22 transition metals missed by 0.4 eV per atom on average, and a compound carries its elements' errors in proportion.", "A label such as O1 counts that element's sites, in the structure's order.", "Our list of phases has no other structure of this formula, so none was compared.", "r²SCAN can give a metal moments that are too large, or that the real one lacks, and can choose the wrong order."], "caution": "Some of these results are doubtful; see the notes after them.", "values": {"formation_energy_eV_per_atom": -1.458, "energy_above_hull_meV_per_atom": 0, "cohesive_energy_eV_per_atom": 4.28, "band_gap_eV": 0.0, "states_at_fermi_level_per_eV_per_atom": 0.67, "unenhanced_sommerfeld_coefficient_mJ_per_K2_per_mol_of_atoms": 1.59, "density_g_per_cm3": 5.26, "volume_Å3_per_atom": 14.82, "magnetic_order": "ferrimagnetic", "kind_of_order_is_decided_in_this_method": false, "net_moment_μB_per_formula_unit": 6.0, "dimensions_of_bonding": 3, "is_polar": false, "nearest_neighbours_Å": {"Se–O": 1.69, "Cu–O": 1.99, "Eu–O": 2.49}, "neighbours": {"Eu": "8 O at 2.49 to 2.61 Å", "Cu": "4 O (2 at 1.99 and 2 at 2.02 Å) [CuO₄ square, angles 85 to 95°]", "Se": "3 O (1 at 1.69, 1 at 1.71 and 1 at 1.72 Å) [SeO₃ trigonal pyramid]", "O1": "1 Se at 1.71 Å, 1 Cu at 1.99 Å (Se–O–Cu 119°) and 1 Eu at 2.49 Å", "O2": "1 Se at 1.72 Å, 1 Cu at 2.02 Å (Se–O–Cu 117°) and 1 Eu at 2.61 Å", "O3": "1 Se at 1.69 Å and 2 Eu at 2.53 and 2.57 Å"}, "shortest_distances_of_other_pairs_Å": {"Eu–Cu": 3.62}, "lowest_mixture_of_other_formulas": [{"formula": "Eu2(SeO3)3", "space_group": "P-1", "share_of_atoms": 0.7, "formation_energy_eV_per_atom": -1.774, "structure_is_by_analogy": true}, {"formula": "Cu2O(SeO3)", "space_group": "P2_1/c", "share_of_atoms": 0.233, "formation_energy_eV_per_atom": -0.788, "structure_is_from": "the Materials Project"}, {"formula": "CuO", "space_group": "C2/c", "share_of_atoms": 0.033, "formation_energy_eV_per_atom": -0.771, "structure_is_from": "the Materials Project"}, {"formula": "CuSe", "space_group": "P-3m1", "share_of_atoms": 0.033, "formation_energy_eV_per_atom": -0.203, "structure_is_from": "our own calculations"}], "energy_above_that_mixture_meV_per_atom": -1}, "structure": {"cell": {"a": 7.862, "b": 5.229, "c": 14.428, "beta": 91.81}, "sites": [["Eu", "4e", 0, 0.0667, 0.25], ["Cu", "4a", 0, 0, 0], ["Se", "8f", 0.1474, 0.5004, 0.4039], ["O", "8f", 0.0501, 0.2092, 0.8888], ["O", "8f", 0.0233, 0.2952, 0.09], ["O", "8f", 0.2054, 0.4314, 0.295]], "relaxed_in": "r²SCAN", "before_relaxation": {"source": "a calculated one from the Open Quantum Materials Database", "space_group": "C2/c", "cell": {"a": 7.609, "b": 5.174, "c": 14.456, "beta": 90.15}, "sites": [["Eu", "4e", 0, 0.0565, 0.25], ["Cu", "4a", 0, 0, 0], ["Se", "8f", 0.1396, 0.4961, 0.4021], ["O", "8f", 0.0303, 0.21, 0.8911], ["O", "8f", 0.0404, 0.2841, 0.0861], ["O", "8f", 0.1922, 0.4368, 0.2906]]}}, "notes_on_the_results": {"notes": ["The states at the Fermi level are averaged over about 0.1 eV. Its bands overlap so little that this average may be what gives it most of them, so they and the Sommerfeld coefficient are only rough.", "Through its 8 O, Eu shares edges with 2 Cu and 2 Se, and corners with 4 Eu and 4 Se. Through its 4 O, Cu shares edges with 2 Eu, and corners with 4 Se. Through its 3 O, Se shares an edge with 1 Eu, and corners with 2 Eu and 2 Cu.", "The formation energy is relative to distorted bcc Eu (antiferromagnetic in r²SCAN), fcc Cu, trigonal Se and O₂ molecules.", "The relaxed crystal is itself among the listed phases, one built by analogy with a form of SrCuSe₂O₆.", "r²SCAN can make the volume of a compound of divalent Eu 5% too small. r²SCAN binds monovalent Cu in oxides too weakly against divalent Cu and the metal, by about 0.1 eV for each Cu atom in our test against measurement. So it makes Cu₂O unstable against CuO and Cu, though the real one is stable.", "The magnetic order is undecided, since the lowest states are too close to rank with confidence.", "It has no gap, as the valence and conduction bands overlap, by at least 0.03 eV. r²SCAN puts europium's filled 4f states too high, which often closes a gap, and then makes its magnetic order unreliable. In that functional the crystal's electrons nearly fill whole bands, so the real one may well be a semiconductor."]}, "run_times": {"relaxation_and_ground_state": ["The learned potential PET-OMat, first guess at the structure, which DFT may not use (20 atoms): 12 s on 4 vCPUs (AMD EPYC).", "r²SCAN single point (20 atoms, 30 k-points, spin-polarised): 39 s on 4 vCPUs (Intel Xeon).", "r²SCAN single point, 17 runs (spin-polarised): from 18 s (20 atoms, 98 k-points, light settings) to 2.1 min (40 atoms, 192 k-points) on 16 vCPUs (Intel Xeon), summing to 12 min.", "r²SCAN relaxation (20 atoms, 144 k-points, spin-polarised, 8 steps): 66 s on 16 vCPUs (Intel Xeon).", "r²SCAN single point with band energies, 3 runs (20 atoms, 384 k-points, spin-polarised): from 73 s (bands at 17 k-points) to 2.5 min (bands at 234 k-points) on 16 vCPUs (Intel Xeon), summing to 5.1 min.", "Together these used 5.0 vCPU-hours."]}}